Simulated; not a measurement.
{"film": "amorphous In–Zn oxide (In:Zn = 1:2)", "defect": "one added H", "series": "Added H atoms in amorphous In–Zn oxide (In:Zn = 1:2), from site to site", "method": "Plane-wave PAW DFT in our DFT code, at the one k-point (¼, ¼, ¼) and at the film's own fixed lattice. r²SCAN found the structures, with the middle of a smooth cutoff at 330 eV in the searches and then at 540 eV. HSE06, DD-PBE0 and HISS are single points at those structures, at 510 eV. DD-PBE0 has 1/ε∞ = 0.249 of exact exchange, by the film's calculated ε∞, and HISS is a double range-separated hybrid. An even number of electrons was relaxed without spin, and then tested for a lower magnetic state in r²SCAN, but in the hybrids only at saddles with a narrow gap. \"HSE06, relaxed\" is no single point, but has each structure converged again in HSE06. At each charge DFT relaxed starting structures about the site, and for a full shell that stayed there a learned potential proposed more. The lowest form at the site was taken, which needn't be the lowest in the cell. Where hops were searched, it then settled, step by step, into any lower minimum that it reaches with its electrons kept, either over less than 0.2 eV or, if that minimum is no hop away, by a way no higher than its lowest hop. Values are for the settled form unless they say otherwise. H was searched throughout one sphere, of radius 3.5 Å about an O, so its forms lie at different places. At +1 it's a hydroxyl. At −1 it was searched as H⁻ on metal, and separately as a hydroxyl beside two electrons that metals trap within 4.2 Å of the H, and a level takes the lower of those in each method unless it says otherwise. That second search mostly began by drawing two metals together as the O between them made way. It had no learned potential, hops or settling, so how fast its form arises is unknown, and charge 0 wasn't started from it. A formation energy has the Fermi level at the conduction edge, counts O from ½O₂ and H from ½H₂ at rest, and has Kumagai and Oba's correction for a charge's images. A level (q/q′) is the Fermi level at which those charges tie. Levels are counted from the same method's conduction edge in the perfect cell, with its atoms at rest, so a negative one is in the gap and a positive one in the band. That edge is at Γ, from a 2×2×2 mesh. Electrons that spread over more than a quarter of the atoms are the band's, and give no value. Atoms' shares and charges, lengths and harmonic wavenumbers are r²SCAN's. A free energy adds the ideal gas and three modes for each atom that comes or goes, and no other change in the film's vibrations or edges. To see whether the glass itself had relaxed, each full shell's form was undone, with any missing O put back in the best of up to 25 holes. A form one hop away wasn't, and may include such a gain. It's the end of one of the lowest few hops, and others may end lower. In, Ga and Zn count as bonded to O within 2.65, 2.35 and 2.5 Å, and to H within 2.45, 2.2 and 2.25. A bond to O is broken or made if it passes that by 0.15 Å on both sides. Coordinates are in Å from the O, the vacant site, the H or the middle of two H.", "film's_making": "The film is modelled by 7 cubic, periodic and stoichiometric cells of 156 atoms, with no surface and no hydrogen of their own. A learned potential cooled each from a melt, at 10 K/ps from 1,900 to 700 K, at no pressure. 1 more of this film's cells was dropped for beginning to crystallise. r²SCAN relaxed the cells to zero pressure, though a cube keeps a shear stress of about 1 GPa, and aged them: it put a vacancy (neutral, and +2) or a proton at each O, or a hydride beside each metal atom, relaxed, undid that and relaxed again, and kept any form that was over 0.04 eV lower with no O–O or metal–metal bond. A wider search can still find lower ones. A sputtered or ALD film isn't made so, and its structure may differ.", "known_errors": "At 34 sites r²SCAN's search was repeated with twice the effort and another seed. Of their 60 forms, 49 kept their energy within 0.05 eV. Seven came out lower, by up to 0.4 eV (about 30% of r²SCAN's gap), and four higher, by up to 0.75. Forms in five compositions were relaxed again in cells eight times as large, in r²SCAN at the lower cutoff and with no new search. Some bare vacancies then gave their electrons to the band, and fell by 0.4 to 1.5 eV (30% of r²SCAN's gap or more), so the small cell can hold forms that a film wouldn't. They were all three neutral ones whose filled level lay within 0.3 eV of the conduction edge, three of 13 from there to 0.7, and seven of nine at +1 within 0.6, but none of 13 deeper forms. With electrons kept at the defect, 39 levels moved by 0.05 eV (root mean square; 4% of that gap), and 81 formation energies by 0.06, but 20 others, in which more than five atoms move over 0.5 Å, by 0.18 (15%). At the same structures, 16 r²SCAN levels differed in VASP by 0.04 eV, and 40 formation energies by 0.07 (root mean squares; 3 and 5% of the gap). From each method's conduction edge, 29 levels lay on average 0.57 eV higher in r²SCAN than in the RPA with G₀W₀'s edge, and 0.40 higher in HSE06 (19 and 14% of G₀W₀'s gap). DD-PBE0's and HISS's differed from the RPA's by 2 and 5% of it (root mean squares), though their gaps are 17% wider. Those tests were made before the hydroxyl was searched at −1. With about twice the starts its energy stayed within 0.05 eV at 17 of 24 sites, fell at six, by up to 0.3 eV (about 25% of r²SCAN's gap), and rose at one, by 0.4. A site then also starts from the whole cell's other minima, which lowered about one in eight, by a median of 0.3 eV and up to 1.2. Others may be missed by as much. In cells eight times as large, 20 forms with two electrons trapped beside one H were relaxed again too. Five of the nine whose filled level lay over r²SCAN's conduction edge or within 0.3 eV of it gave them to the band, but none of 11 deeper ones. With their electrons kept, their levels moved by 0.05 eV (root mean square; 3% of r²SCAN's gap). With the hydroxyl, 13 r²SCAN levels differed in VASP by 0.02 eV (2% of the gap), and 11 lay on average 0.57 eV over the RPA's, HSE06's 0.36 over, DD-PBE0's 0.04 under and HISS's 0.06 over (19, 12, 1 and 2% of G₀W₀'s gap). The correction for images puts its whole charge at the H, which by a model of two point charges lowers its level by about 0.02 eV.", "lab_check": "We found no measured thermodynamic level or formation energy of this defect in an amorphous film, so those and their trends with composition are unchecked. r²SCAN and HSE06 make H a shallow donor in crystalline ZnO, In₂O₃ and β-Ga₂O₃, as H or muonium is observed to be, while DD-PBE0 and HISS put its (+1/−1) level 0.3 eV under β-Ga₂O₃'s conduction edge. In dense amorphous InGaZnO₄ each method makes the lowest H⁺ stabler than the lowest H⁻ up to the conduction edge, in all eight cells, and in HSE06 no neutral atom was stable at any of 58 sites, as measured carriers and muons imply. A hydroxyl beside two trapped electrons, which was searched after that check, is stabler than the cell's lowest H⁺ at the edge in one of them in DD-PBE0 and HISS, and in none in r²SCAN or HSE06. With no bar set, H⁻'s filled level there (at the 50 or so sites where it stood out from the valence band) was on average 27% shallower in HSE06 than a measured state that grows with H but may be OH's, and 3 to 6% deeper in HISS and DD-PBE0. Five of hydrogen's harmonic wavenumbers in crystalline ZnO and In₂O₃ were 5.3% from measured ones in r²SCAN (root mean square, with the stretches' anharmonicity taken out), which just misses our bar of 5%. HSE06's gap of amorphous InGaZnO₄ is 21% under measured ones, and DD-PBE0's and HISS's are 8 to 9% over.", "cell": {"atoms": "In24 Zn48 O84", "side_Å": 12.48, "film's_density_g/cm³": 6.17}, "site": "cell 4, site 146, an O that was chosen at random, apart from its cell's others", "cell's_gap_eV": {"r²SCAN": 0.91, "HSE06": 2.02, "DD-PBE0": 2.7, "HISS": 2.91, "HSE06, relaxed": 2.09}, "calculated_static_permittivity_in_the_correction": 14.1, "charges": [{"charge": "+1", "starting_structures": "51, of which 13 went to another place or bonding", "hydrogen_is": "a hydroxyl", "hydrogen": [{"nearest_O_Å": 0.989, "next_O_Å": 1.89, "between_those_O_Å": 2.86, "nearest_O's_metals": "Zn at 2.11 Å (5 O), Zn at 2.13 Å (4 O), In at 2.32 Å (5 O)", "Bader_charge_e": 0.6}], "from_the_chosen_site_Å": 2.75, "film's_change": {"furthest_move": "Zn by 1.14 Å", "move_over_0.5_Å": "1 Zn", "bonds_broken": "1 Zn–O", "bonds_made": "1 Zn–O"}, "atoms_within_3.5_Å_xyz": "H 0.00 0.00 0.00; O -0.87 0.46 0.03; O 1.66 -0.80 -0.42; Zn -1.85 -0.69 -1.44; Zn 2.23 1.03 0.00; Zn -0.52 2.53 0.36; In -2.13 -0.72 1.58; O -0.39 -1.38 2.37; O 1.96 0.54 1.93; Zn 1.20 -2.58 -0.97; O -0.73 -2.57 -1.44; O 1.37 2.71 -0.25; In 2.60 -1.44 1.40; Zn 0.62 -0.06 3.24; O -2.93 -1.68 -0.08", "H's_wavenumbers_cm⁻¹": [3289, 1113, 878], "formation_energy_eV": {"r²SCAN": -1.39, "HSE06": -1.3, "DD-PBE0": -1.0, "HISS": -1.07, "HSE06, relaxed": -1.23}, "of_which_the_images'_correction_in_r²SCAN_eV": 0.09}, {"charge": "0", "searched_without": "any start from the hydroxyl beside trapped electrons, which with one electron may be a form too, and the lowest", "starting_structures": "2, of which 1 trapped their charge elsewhere in the film and 1 gave electrons to the conduction band", "no_form": "r²SCAN found none here, and the hybrids weren't tried."}, {"charge": "−1", "searched_as": "H⁻ on metal", "starting_structures": "45, of which 4 went to another place or bonding and 7 gave electrons to the conduction band", "hydrogen_is": "H on metal", "hydrogen": [{"nearest_O_Å": 2.547, "its_metals": "Zn at 1.64 Å (4 O), In at 1.83 Å (4 O)", "Bader_charge_e": -0.42}], "from_the_chosen_site_Å": 2.55, "film's_change": {"furthest_move": "O by 1.49 Å", "move_over_0.5_Å": "3 O", "bonds_broken": "2 In–O", "bonds_made": "1 In–O and 1 Zn–O"}, "atoms_within_3.5_Å_xyz": "H 0.00 0.00 0.00; Zn 0.07 -0.98 -1.32; In 1.46 0.07 1.09; Zn -0.01 2.20 -0.60; O 0.71 2.05 1.34; O 0.09 1.18 -2.28; O -1.84 -1.14 -1.69; O 0.83 -1.59 2.18; O 0.43 -2.76 -0.56; O -1.69 0.26 2.30; O -2.03 2.18 -0.22; O 3.14 -0.33 -0.18; O 1.64 -1.26 -2.55; Zn -0.47 1.59 2.86; In -1.33 -1.73 2.62", "H's_wavenumbers_cm⁻¹": [1698, 1085, 575], "highest_filled_Kohn–Sham_level_with_over_8%_on_H,_where_near_or_over_the_valence_edge_eV": {"HSE06": -1.74, "DD-PBE0": -2.41, "HISS": -2.57, "HSE06, relaxed": -1.81}, "formation_energy_eV": {"r²SCAN": 1.07, "HSE06": 0.91, "DD-PBE0": 0.6, "HISS": 0.53, "HSE06, relaxed": 0.89}, "of_which_the_images'_correction_in_r²SCAN_eV": 0.08, "a_lower_form_one_hop_away": {"hop": "from H on metal to a hydroxyl", "barrier_in_r²SCAN_eV": 0.8, "formation_energy_eV": {"r²SCAN": 0.79, "HSE06": 0.66, "DD-PBE0": 0.37, "HISS": 0.52, "HSE06, relaxed": 0.62}}, "to_add_for_a_free_energy_eV": {"for its H, against 0.05 bar of H₂": {"100 °C": 0.32}}}, {"charge": "−1", "searched_as": "a hydroxyl beside two trapped electrons", "starting_structures": "102, of which 60 gave electrons to the conduction band and 7 went to another place or bonding", "hydrogen_is": "a hydroxyl", "hydrogen": [{"nearest_O_Å": 0.993, "next_O_Å": 1.74, "between_those_O_Å": 2.73, "nearest_O's_metals": "Zn at 2.07 Å (5 O), In at 2.25 Å (5 O), In at 2.26 Å (4 O)", "Bader_charge_e": 0.59}], "trapped_electrons": {"of_the_highest_filled_level": "In with 4 O has 19% (and gains 0.67 e), Zn with 4 O has 13% (and gains 0.21 e)", "closest_of_those_metals": "In–Zn at 2.63 Å, against 2.96 in the perfect film"}, "from_the_chosen_site_Å": 2.58, "film's_change": {"furthest_move": "O by 1.51 Å", "move_over_0.5_Å": "3 O", "bonds_broken": "2 In–O and 1 Zn–O", "bonds_made": "3 Zn–O"}, "atoms_within_3.5_Å_xyz": "H 0.00 0.00 0.00; O 0.11 -0.70 -0.70; O -0.31 1.25 1.18; Zn 1.60 -1.78 0.25; Zn -1.14 2.08 -0.45; Zn 1.77 1.32 0.98; Zn -0.33 -0.31 2.39; O 1.62 -0.48 1.82; In -2.07 -1.26 -0.65; In 0.78 0.65 -2.38; O -2.41 0.76 -0.90; O -1.83 -1.30 1.48; O 2.26 1.28 -0.93; O 0.04 2.67 -1.90; O 0.70 -3.04 1.48", "H's_wavenumbers_cm⁻¹": [3141, 1076, 1050], "trapped_electrons'_Kohn–Sham_level_eV": {"r²SCAN": 0.25, "HSE06": -0.21, "DD-PBE0": -0.83, "HISS": -0.58, "HSE06, relaxed": -0.38}, "formation_energy_eV": {"r²SCAN": 0.99, "HSE06": 0.89, "DD-PBE0": 0.6, "HISS": 0.83, "HSE06, relaxed": 0.86}, "of_which_the_images'_correction_in_r²SCAN_eV": 0.09, "relaxed_at_+1,_in_r²SCAN_at_the_lower_cutoff": {"over_the_form_given_at_+1_eV": 0.93, "film's_furthest_atom_from_its_first_place_Å": 0.91}}], "level_(+1/−1)_from_the_conduction_edge_eV": {"r²SCAN": 1.19, "HSE06": 1.09, "DD-PBE0": 0.8, "HISS": 0.8, "HSE06, relaxed": 1.04}, "that_level_with_each_form_at_−1_eV": {"searched as H⁻ on metal": {"r²SCAN": 1.23, "HSE06": 1.1, "DD-PBE0": 0.8, "HISS": 0.8, "HSE06, relaxed": 1.06}, "searched as a hydroxyl beside two trapped electrons": {"r²SCAN": 1.19, "HSE06": 1.09, "DD-PBE0": 0.8, "HISS": 0.95, "HSE06, relaxed": 1.04}}, "that_level_with_the_lower_forms_one_hop_away_eV": {"r²SCAN": 1.09, "HSE06": 0.98, "DD-PBE0": 0.69, "HISS": 0.79, "HSE06, relaxed": 0.93}, "stable_charge_at_the_conduction_edge,_before_any_hop": {"r²SCAN": "+1", "HSE06": "+1", "DD-PBE0": "+1", "HISS": "+1", "HSE06, relaxed": "+1"}, "those_methods_agree_on_it": true, "notes": ["In the second form at −1, in r²SCAN and HSE06, the highest filled level lies over the conduction edge or within 0.3 eV of it, so in a larger cell the band may take its electrons."], "note_on_the_runs": "A run of rough relaxations has up to four, with the time of all and the steps of the longest.", "run_times": ["rough r²SCAN relaxations of a search, in our DFT code, 57 runs (156 to 157 atoms): 156 to 2,125 s each on 4 vCPUs (AMD EPYC, Intel Xeon).", "relaxations with a learned potential, and not DFT, 2 runs (157 atoms): 6 to 7 s each on one shared H100.", "r²SCAN relaxation and single point, in our DFT code, 4 runs (156 to 157 atoms): 128 to 325 s each on 8 vCPUs (AMD EPYC, Intel Xeon).", "single points in HSE06, DD-PBE0, HISS, with the search for lower states, in our DFT code, 2 runs (157 atoms): 39 to 61 s each on one H100.", "HSE06 relaxation and single point, in our DFT code, 2 runs (157 atoms): 352 to 734 s each on 16 vCPUs (AMD EPYC, Intel Xeon).", "r²SCAN force constants by finite differences, in our DFT code, 3 runs (157 atoms): 289 to 369 s each on 8 vCPUs (AMD EPYC, Intel Xeon).", "single points in HSE06, DD-PBE0, HISS, with the search for lower states, in our DFT code (157 atoms): 998 s on 16 vCPUs (AMD EPYC).", "the molecule H₂ in each method, in our DFT code (2 atoms): 80 s on one H200.", "HSE06 relaxation and single point, in our DFT code (157 atoms): 30 s on one H100.", "rough r²SCAN relaxations of a search, in our DFT code (156 atoms): 7 s on one H200.", "r²SCAN relaxation and single point, in our DFT code (156 atoms): 18 s on one H200.", "single points in HSE06, DD-PBE0, HISS, with the search for lower states, in our DFT code (156 atoms): 35 s on one H200.", "HSE06 relaxation and single point, in our DFT code (156 atoms): 27 s on one H200.", "single points in r²SCAN, HSE06, DD-PBE0, HISS, with the search for lower states, in our DFT code (156 atoms): 111 s on one H200.", "single points in HSE06, with the search for lower states, in our DFT code (156 atoms): 34 s on one H200."]}